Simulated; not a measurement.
{"formula": "Li7SbO6", "space_group": "R3", "property": "Bader charges", "method": {"name": "r²SCAN, with Bader's analysis of the density", "program": "our DFT code", "known_error": "In our tests on over 100 crystals, our DFT code's and VASP's mean charges of an element differed by 0.01 e in the median, and by about 0.3 e at most, in perchlorates, where our DFT code's match a calculation with all the electrons."}, "notes": ["A Bader charge is not an oxidation state: in a salt it's usually smaller, and in an alloy it also counts how the atoms share the space.", "Our own script averages the atoms' charges, and gives any maximum of the density on a bond between two like atoms of a non-metal or metalloid to those atoms.", "The values leave out spin–orbit coupling.", "The remaining notes are on the crystal's structure and ground state.", "A real form can lie above another if it is made at high pressure or temperature. DFT can also misrank two forms, as r²SCAN puts rutile above anatase, and hcp Co above bcc.", "The gap in r²SCAN is typically 20 to 30% too narrow, by our tests."], "values": {"mean_charges_e": {"Li": 0.88, "Sb": 2.98, "O": -1.53}, "mean_basin_volumes_Å3": {"Li": 2.9, "Sb": 9.0, "O": 16.4}}, "structure": {"cell": {"a": 5.535, "c": 14.513}, "sites": [["Li", "3a", 0, 0, 0], ["Li", "9b", 0.0058, 0.3906, 0.4609], ["Li", "9b", 0.0161, 0.7322, 0.565], ["Sb", "3a", 0, 0, 0.3475], ["O", "9b", 0.0484, 0.6738, 0.0962], ["O", "9b", 0.0573, 0.3538, 0.9325]], "relaxed_in": "r²SCAN", "starting_structure": "a calculated one from the Materials Project"}, "ground_state": {"method": "r²SCAN", "program": "our DFT code", "energy_above_hull_meV_per_atom": 23, "magnetic_order": "none"}, "notes_on_the_results": {"notes": ["The remaining notes are on the crystal's structure and ground state.", "Another structure of this formula, one from the Materials Project in space group P1, lies 17 meV per atom below the crystal."]}, "run_times": {"this_property": ["Our DFT code, r²SCAN single point with Bader charges (14 atoms, 7×7×7 k-mesh): 17 s on 4 vCPUs (AMD EPYC)."]}}